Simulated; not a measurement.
{"formula": "Sr2Pd4SnGe3", "space_group": "P-4m2", "property": "relaxed structure and formation energy", "method": {"name": "r²SCAN", "program": "dft", "known_error": "On alloys and other crystals with few anions or none in our tests, it missed measured formation enthalpies by 0.05 eV per atom and volumes by 1.5% on average. Its competing phases and elements may have used any of our builds. Put on one zero, their energies agreed within 0.13 meV per atom in nine of ten, but about one magnetic run in fifty ended in another state."}, "notes": ["A learned potential took the relaxation's first steps, and DFT finished it. No distortion of lower symmetry was looked for, except any that an order of spins or orbitals brings, so the crystal may be unstable against one.", "The values with spin–orbit coupling rest on a further run, with no atom moved. All the others leave it out.", "The hull is built from a list of measured and predicted phases of these elements, in the same method. Most of those were relaxed by a learned potential and then loosely by DFT, which in a few left the potential's cell as it was.", "In our tests the cohesive energies of 22 transition metals missed by 0.4 eV per atom on average, and a compound carries its elements' errors in proportion.", "The states at the Fermi level are averaged over about 0.1 eV.", "A label such as Pd1 counts that element's sites, in the structure's order.", "Our list of phases has no other structure of this formula, so none was compared.", "r²SCAN puts grey tin, the reference for Sn, about 0.1 eV per atom too far below white tin, the metal (against the real difference in Mehl et al., arXiv:2010.07168). So a metal's formation energy can be about 0.1 eV too high for each Sn atom, as our fit to measured intermetallics also finds, with a wide scatter. That changes its energy above the hull only where elemental Sn is a competing phase."], "structure": {"cell": {"a": 4.424, "c": 10.512}, "sites": [["Sr", "2g", 0, 0.5, 0.2436], ["Pd", "1a", 0, 0, 0], ["Pd", "1b", 0.5, 0.5, 0], ["Pd", "2g", 0, 0.5, 0.642], ["Sn", "1c", 0.5, 0.5, 0.5], ["Ge", "1d", 0, 0, 0.5], ["Ge", "2g", 0, 0.5, 0.8825]], "relaxed_in": "r²SCAN", "before_relaxation": {"source": "a calculated one from the Alexandria database", "space_group": "P-4m2", "cell": {"a": 4.464, "c": 10.581}, "sites": [["Sr", "2g", 0, 0.5, 0.2436], ["Pd", "1a", 0, 0, 0], ["Pd", "1b", 0.5, 0.5, 0], ["Pd", "2g", 0, 0.5, 0.6431], ["Sn", "1c", 0.5, 0.5, 0.5], ["Ge", "1d", 0, 0, 0.5], ["Ge", "2g", 0, 0.5, 0.8829]]}}, "values": {"formation_energy_eV_per_atom": -0.713, "energy_above_hull_meV_per_atom": 22, "cohesive_energy_eV_per_atom": 4.2, "band_gap_eV": 0.0, "states_at_fermi_level_per_eV_per_atom": 0.45, "unenhanced_sommerfeld_coefficient_mJ_per_K2_per_mol_of_atoms": 1.07, "density_g_per_cm3": 7.57, "volume_Å3_per_atom": 20.57, "magnetic_order": "none", "formation_energy_with_spin_orbit_eV_per_atom": -0.71, "band_gap_with_spin_orbit_eV": 0.0, "states_at_fermi_level_with_spin_orbit_per_eV_per_atom": 0.46, "dimensions_of_bonding": 3, "is_polar": false, "nearest_neighbours_Å": {"Pd–Ge": 2.53, "Pd–Sn": 2.67, "Sr–Pd": 3.35}, "neighbours": {"Sr": "8 Pd (4 at 3.35 and 4 at 3.38 Å), 6 Ge (4 at 3.40 and 2 at 3.49 Å) and 2 Sn at 3.49 Å [1 more Ge at 3.80 Å]", "Pd1 and Pd2": "4 Ge at 2.53 Å, 4 Pd at 3.13 Å and 4 Sr at 3.38 Å", "Pd3": "3 Ge (1 at 2.53 and 2 at 2.67 Å), 2 Sn at 2.67 Å and 4 Sr at 3.35 Å", "Sn": "4 Pd at 2.67 Å, 4 Ge at 3.13 Å and 4 Sr at 3.49 Å [distorted cuboctahedron]", "Ge1": "4 Pd at 2.67 Å, 4 Sn at 3.13 Å and 4 Sr at 3.49 Å [distorted cuboctahedron]", "Ge2": "5 Pd at 2.53 Å and 4 Sr at 3.40 Å [1 more Sr at 3.80 Å]"}, "shortest_distances_of_other_pairs_Å": {"Ge–Ge": 3.99}, "lowest_mixture_of_other_formulas": [{"formula": "SrPd2Ge2", "space_group": "I4/mmm", "share_of_atoms": 0.75, "formation_energy_eV_per_atom": -0.731, "structure_is_from": "the Materials Project"}, {"formula": "SrPd2Sn2", "space_group": "P2_1/m", "share_of_atoms": 0.25, "formation_energy_eV_per_atom": -0.747, "structure_is_from": "OQMD"}], "energy_above_that_mixture_meV_per_atom": 22}, "notes_on_the_results": {"notes": ["The formation energy is relative to fcc Sr (ferromagnetic in r²SCAN, unlike the real metal; the moments lower that metal by about 8 meV per Sr atom), fcc Pd (ferromagnetic in r²SCAN, unlike the real metal; the moments lower that metal by about 10 meV per Pd atom), grey Sn and diamond Ge.", "No lower state came from starting with parallel spins."]}, "run_times": {"relaxation_and_ground_state": ["The learned potential PET-MAD, first guess at the structure, which DFT may not use (10 atoms): 12 s on 4 vCPUs (AMD EPYC).", "r²SCAN single point, 5 runs (10 atoms): from 15 s (192 k-points, light settings) to 31 s (432 k-points) on 4 vCPUs (AMD EPYC), summing to 1.9 min.", "r²SCAN relaxation, 2 runs (10 atoms, 5 steps): 13 s (196 k-points) and 18 s (432 k-points) on 16 vCPUs (AMD EPYC).", "r²SCAN single point with band energies (10 atoms, 256 k-points, bands at 121 k-points): 20 s on 16 vCPUs (AMD EPYC).", "r²SCAN single point with density of states (10 atoms, 147 k-points, 1,176-point k-mesh for the density of states): 17 s on 16 vCPUs (AMD EPYC).", "r²SCAN+SOC single point with density of states (10 atoms, 147 k-points, 1,176-point k-mesh for the density of states): 46 s on 16 vCPUs (AMD EPYC).", "Together these used 39 vCPU-minutes."]}}